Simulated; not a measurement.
{"formula": "BaAg6Si2", "space_group": "P4/mmm", "property": "optical response and colour of a metal", "method": {"name": "r²SCAN", "program": "dft", "known_error": "In our tests on 21 metals, its reflectance near 633 nm missed the measured one by 4 percentage points in the median, but by 19 to 28 in copper, TiN and AuAl₂, and in an earlier test by 38 in VN."}, "notes": ["The spectrum is that of independent particles, without local fields or spin–orbit coupling. The free electrons' damping isn't calculated, but taken as 0.1 eV. The transitions between bands are smeared by 0.1 eV, and their lifetimes, which would smooth peaks and dips, are left out.", "A reflectance is a flat surface's at normal incidence, and the colour is that of its mirror reflection in daylight. They and ε are means over polarisations. The film is free-standing and has that mean ε, and the sunlight is AM1.5G. The sphere is far smaller than the wavelength, and a value for a range is a mean over photon energy.", "r²SCAN puts the filled d bands of Ag too high, so any transitions from them begin too low, in a true metal by some tenths of an eV.", "The lowest plasmon is taken as the first energy at which ε₁ rises through zero with an ε₂ under 2, or under 5 if that zero is sharp."], "structure": {"cell": {"a": 4.596, "c": 8.448}, "sites": [["Ba", "1a", 0, 0, 0], ["Ag", "1b", 0, 0, 0.5], ["Ag", "1d", 0.5, 0.5, 0.5], ["Ag", "4i", 0, 0.5, 0.2995], ["Si", "2h", 0.5, 0.5, 0.146]], "relaxed_in": "r²SCAN", "starting_structure": "a calculated one from the Alexandria database"}, "values": {"unscreened_plasma_energy_of_free_electrons_eV": 4.91, "polarisation_of_plasmon_and_onset": "none, as they are those of the mean ε", "lowest_plasmon_eV": null, "interband_onset_eV": null, "reflectance_percent": {"450 nm": 58, "550 nm": 56, "633 nm": 58, "650 nm": 58}, "permittivity_at_633_nm": {"ε1": -4.1, "ε2": 15}, "interband_ε2": {"0.5 eV": 31, "0.75 eV": 34, "1 eV": 35, "1.25 eV": 25, "1.5 eV": 19, "2 eV": 14, "3 eV": 7.9, "5 eV": 4.9}, "plasmonic_quality_−ε1/ε2_at_633_nm": 0.28, "colour_CIELAB": {"L*": 80, "a*": 2, "b*": -1, "C*": 2}, "sunlight_absorbed_by_an_opaque_piece_percent": 38, "daylight_through_a_10_nm_film_percent": 30, "width_of_hyperbolic_range_eV": 0.0, "absorption_of_a_small_sphere_in_water_um2_per_um3": {"400 to 700 nm": 21, "700 to 1350 nm": 6.7}, "mean_interband_ε2_from_800_to_2500_nm": 30}, "ground_state": {"method": "r²SCAN", "program": "dft", "energy_above_hull_meV_per_atom": 47, "magnetic_order": "none"}, "notes_on_the_results": {"notes": ["The mean ε₁ first rises through zero at 8.62 eV, but with an ε₂ of 2.3 that is too damped to count as a plasmon. With such a loss a zero counts only if its width is under a fifth of its energy, and this one's width is more than that energy. The mean ε has no plasmon up to 20 eV.", "Up to 8 eV, the mean ε₂ of the transitions between bands has a local peak of 42 at 0.9 eV. It is already over 1 at 0.3 eV, the lowest energy that is looked at, so no onset is given.", "At 633 nm, by axis, ε is 1.9 + 16i across c and −16 + 11i along c. Depending on the polarisation, it reflects 48% across c and 77% along c, a contrast of 29 points.", "The absorption of a small sphere of it in water has no strong, clear peak between 0.5 and 5 eV, but rises to 92 μm² per μm³ by 5 eV. The sphere's plasmon needs ε₁ near −3.5 and a small ε₂.", "From 1.64 eV to 2.11 eV, ε₁ is negative for one polarisation and positive for another, and that is the widest of several such stretches. But to count as hyperbolic it has to be larger in size than ε₂ in both, and no such range is 0.05 eV wide. Within that stretch it comes nearest at 1.84 eV, where ε is 2.4 + 15i across c and −21 + 14i along c."]}, "run_times": {"this_property": ["r²SCAN single point with independent-particle optics (9 atoms, 384 k-points, 192-point k-mesh for the optics, 126 bands, k·p interpolation between the k-points): 71 s on 4 vCPUs (AMD EPYC)."]}}